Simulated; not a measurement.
{"formula": "Y3RuO7", "space_group": "C222_1", "property": "surface energy and band edges", "of": {"face": "(0 1 1)", "termination": "O, with 2 O at 0.18 Å beneath it as cut"}, "method": {"name": "r²SCAN on a slab", "program": "dft", "known_error": "Magnets with a gap are untested, and on ten faces of other crystals ionisation energies were on average 0.8 eV too low in r²SCAN and 0.4 eV off in HSE06, and up to 1.7 and 1.1 too low."}, "notes": ["The slab was started in the crystal's magnetic order, and no other was tried at the face.", "The band edges are the crystal's own, and leave out the face's states in the gap.", "The moments are sizes, for each element's outermost atoms, however deep those lie. Each is within a sphere whose radius is about 0.4 of its atom's shortest bond, so a change in that bond at the face changes the value by that alone.", "The cut breaks 12.7 Y–O (2.27 to 2.37 Å) and 2.1 Ru–O (1.97 Å) bonds per nm², for the two new faces together.", "The slab's atoms weren't shaken in DFT, so any distortion that orders the orbitals at the face may have been missed. In our tests with a U on six faces whose ions have a choice of orbitals, shaking lowered two surface energies, by 12 and 23%.", "The slab is bare and stoichiometric. A learned potential (PET-OMat) chose its cut and starting positions, from which r²SCAN relaxed it, with its middle held. A reconstruction may have been missed.", "The remaining notes are on the crystal's structure and ground state.", "r²SCAN can choose the wrong magnetic order, or give one to a crystal that really has none."], "caution": "The crystal's structure or ground state is in some doubt; see the notes after the results.", "values": {"surface_energy_J_per_m2": 1.06, "ionisation_energy_eV": 6.06, "electron_affinity_eV": 4.97, "gap_at_face_eV": 0.55, "filled_surface_states_above_valence_top_eV": 0.55, "tensile_surface_stress_averaged_over_directions_N_per_m": 1.8, "outer_atoms_move_out_from_slab_middle_A": {"O": -0.03}, "moment_within_spheres_of_topmost_atoms_μB": {"Ru": 1.42}, "their_moment_within_spheres_in_the_crystal_μB": {"Ru": 1.56}}, "structure": {"cell": {"a": 7.414, "b": 10.412, "c": 7.361}, "sites": [["Y", "4a", 0.0211, 0, 0], ["Y", "8c", 0.2329, 0.2682, 0.7542], ["Ru", "4a", 0.5002, 0, 0], ["O", "4b", 0, 0.1301, 0.25], ["O", "4b", 0, 0.5664, 0.25], ["O", "4b", 0, 0.8622, 0.25], ["O", "8c", 0.1871, 0.3752, 0.0341], ["O", "8c", 0.2, 0.3773, 0.4739]], "relaxed_in": "r²SCAN", "starting_structure": "a calculated one from the Alexandria database", "slab": {"atoms": 132, "thickness_A": 18.0, "surface_cell": {"a": 7.41, "b": 12.75, "gamma": 90.0}}}, "ground_state": {"method": "r²SCAN", "program": "dft", "energy_above_hull_meV_per_atom": 0, "magnetic_order": "antiferromagnetic"}, "notes_on_the_results": {"notes": ["A calculation of the band edges in HSE06 failed.", "The remaining notes are on the crystal's structure and ground state.", "Without a U, the gap in r²SCAN of a compound with moments on an open d shell can be several times too narrow.", "The ground state leaves out spin–orbit coupling, which is strong on Ru, and can change or remove the moments, and with them the order and any gap."]}, "run_times": {"this_property": ["The learned potential PET-OMat, first guess at the structure, which DFT may not use (22 atoms): 12 s on 4 vCPUs (AMD EPYC).", "The learned potential PET-OMat, screening and relaxations of candidate slabs, 4 runs: from 1.9 min (at most 200 atoms, 1 face) to 7.9 min (at most 96 atoms, 13 faces) on 16 vCPUs (AMD EPYC), summing to 17 min.", "r²SCAN relaxation in a fixed cell, 5 runs (spin-polarised, cell with vacuum): from 72 s (44 atoms, 9 k-points, 6 steps) to 4.8 min (132 atoms, 6 k-points, 6 steps) on 16 vCPUs (AMD EPYC), summing to 13 min.", "r²SCAN relaxation in a fixed cell (44 atoms, 9 k-points, spin-polarised, cell with vacuum, 8 steps): 7 s on one H100 GPU.", "r²SCAN single point, 17 runs (spin-polarised): from 12 s (22 atoms, 48 k-points) to 5.9 min (44 atoms, 440 k-points) on 16 vCPUs, summing to 35 min.", "r²SCAN single point, 2 runs (22 atoms, spin-polarised): 91 s (120 k-points) and 1.8 min (144 k-points) on 4 vCPUs.", "r²SCAN single point (132 atoms, 40 k-points, spin-polarised, cell with vacuum): 49 min on 32 vCPUs (Intel Xeon).", "r²SCAN single point with band energies, 3 runs (spin-polarised, cell with vacuum): from 2.4 min (66 atoms, 20 k-points, bands at 20 k-points) to 7.9 min (132 atoms, 12 k-points, bands at 14 k-points) on 16 vCPUs (AMD EPYC), summing to 13 min.", "r²SCAN single point with band energies (22 atoms, 36 k-points, bands at 1 k-point, spin-polarised): 21 s on 4 vCPUs (AMD EPYC).", "HSE06 single point with band energies (22 atoms, 36 k-points, bands at 2 k-points, spin-polarised): 92 s on 16 vCPUs (AMD EPYC).", "HSE06 single point, unfinished (88 atoms, 6 k-points, spin-polarised, cell with vacuum): 5.0 h on 32 vCPUs (AMD EPYC).", "HSE06 single point, 2 runs (44 atoms, 9 k-points, spin-polarised, cell with vacuum): 30 to 44 min each on 16 vCPUs (AMD EPYC).", "Together these used 227 vCPU-hours and 7 s of an H100.", "These runs were for 4 cuts of its faces together."]}}